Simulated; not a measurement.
{"fragment": "CH3O", "formula": "CH3O", "face": "RuAl(110)", "about": "Part of a network of reactions for the thermal atomic layer deposition of RuAl on itself. The slab was cut from the crystal at rev-vdW-DF2's lattice (a = 2.993 Å), and is 6.3 Å thick, with its lowest 50% of atoms held and Al and Ru outermost. In rev-vdW-DF2 its surface energy is 42% above that of the lowest face that was tried, (100), at chemical potentials midway between those of the film's equilibria with its two neighbouring solids. In rev-vdW-DF2's tests of this slab with Cl, CO and an adatom, a finer k-mesh than the energies' moved an energy of adsorption by up to 0.007 eV (0.4%), a wider cell (where the site was the same) by 0.01 eV (0.6%), and more held layers by 0.05 eV (2.7%), where the percentages are of those energies' mean size. The clean slab has no moment in rev-vdW-DF2, but r²SCAN+rVV10 has a magnetic state that is 1 meV an atom lower, which isn't used.", "method": "Plane-wave PAW DFT. rev-vdW-DF2 made the structures and vibrations, from starts that learned potentials proposed, and r²SCAN+rVV10, optB88-vdW and RPBE are single points on those structures. optB88-vdW is close kin to rev-vdW-DF2, so their agreement shows little, and RPBE has no dispersion, so it binds large fragments too weakly. A star marks what is adsorbed. Each fragment is alone in its cell on a clean face, where a film that grows is crowded and rough. Energies are electronic, with no zero-point energy unless they say so. The slab is Al32Ru32, with its lowest 32 atoms held, in a cell of 1.01 nm² by 22.5 Å, with a dipole correction. Its k-mesh is 2×2 shifted for structures and 3×3 for energies, which are extrapolated from a Gaussian smearing of 0.2 eV. Each energy had a search for lower electronic states. rev-vdW-DF2's also tested for a magnet, and the other methods have spin only where it found one. Free molecules and solids were relaxed in rev-vdW-DF2 too, in cells and meshes of their own, and each method has one cutoff for them and the slab. Atoms count as bonded within 1.22 times the sum of their covalent radii plus 0.1 Å, and hollows of different stacking aren't told apart. Wavenumbers are with the slab held still, so by the reduced mass the stretch of a bond to one of its atoms is too low, by up to about half where that atom is much the lighter.", "search": "The learned potential PET-MAD relaxed 40 starts, which were made by docking it at random sites. It then tried 16 changes to the lowest. Another learned potential relaxed 96 more starts. DFT relaxed 4 of the proposed structures.", "known_errors": ["Against 9 binding energies of H, O and small molecules on Ru, Rh and Ir, derived from measurements, the mean absolute error was 0.33 eV (29% of the mean size) in rev-vdW-DF2, 0.49 (43%) in r²SCAN+rVV10, 0.33 (29%) in optB88-vdW and 0.29 (25%) in RPBE. In rev-vdW-DF2, all of them were too strong. RPBE's error is mostly that of NH₃ and two alkanes, which it binds too weakly or not at all. In rev-vdW-DF2, 7 differences between them of over 0.2 eV (0.61 on average) were 25% off, and 100% had the right sign. So rev-vdW-DF2 missed our pass mark (0.2 eV and 25%, with differences under 50% off and 85% right in sign). Trends between faces are barely tested. No measured case had a halogen, a precursor or a large ligand, or was on Mo or a compound.", "A random 75 early fragments were searched again, about three times as hard and from another seed. In rev-vdW-DF2 that found a state over 0.1 eV lower (3% of a mean formation energy) in 6 of them, by at most 0.8 eV. The larger ones among them had had about 50 to 65 starts on PET-MAD, where later ones have 112."], "first_starts_that_became_something_else_on_PET-MAD": {"HCO* + 2 H*": 2}, "formation_energy_eV": {"reaction": "CH4(g) + H2O(g) → CH3O* + 1.5 H2(g)", "rev-vdW-DF2": 0.15, "r²SCAN+rVV10": 0.21, "optB88-vdW": 0.04, "RPBE": 0.98, "range": "0.94 eV, 272% of their mean size (0.17 eV without RPBE)", "signs": "agree"}, "in_rev-vdW-DF2": {"bonded": "O to 2 Al and 1 Ru", "bonds_to_the_slab_Å": {"O5–Al(s)": [1.97, 1.97], "O5–Ru(s)": [2.34]}, "own_bonds_Å": {"C1–H2": 1.1, "C1–H3": 1.1, "C1–H4": 1.1, "C1–O5": 1.45}, "bader_charge_e": -0.84, "bader_charges_e": {"C1": 0.44, "H2": 0.03, "H3": 0.03, "H4": 0.03, "O5": -1.36}, "work_function_eV": {"clean": 4.91, "with_it": 4.4}, "d_band_centre_of_the_bonded_atoms_when_clean_eV": -0.83, "largest_move_of_a_slab_atom_Å": 0.17, "wavenumbers_cm-1": "82 107 114 220 285 321 950 1124 1138 1405 1432 1439 2939 3025 3026", "poses_and_their_eV_above_it_on_the_structures_mesh": [["O to 2 Al and 1 Ru", 0.0], ["O to 1 Al and 2 Ru", 0.0]], "structure_Å": "C1 0.00 0.00 2.75; H2 -0.03 -1.06 3.05; H3 -0.83 0.55 3.21; H4 0.96 0.44 3.06; O5 -0.12 0.08 1.31; Al(s) 0.48 1.47 0.05; Al(s) -1.23 -0.94 0.05; Ru(s) 1.44 -1.02 -0.05"}, "run_times": ["a search for a fragment's poses with the learned potential PET-MAD (69 atoms): 200 s on 16 vCPUs (Intel Xeon).", "relaxations with a learned potential, and not DFT (69 atoms): 12 s on one shared H100.", "rev-vdW-DF2 relaxation of a slab, 5 runs (64 to 69 atoms): 22 to 97 s each on 16 vCPUs (AMD EPYC, Intel Xeon).", "rev-vdW-DF2 single point on a slab, with a search for lower electronic states, 4 runs (64 to 69 atoms): 40 to 566 s each on 16 vCPUs (AMD EPYC, Intel Xeon).", "r²SCAN+rVV10 single point on a slab, with a search for lower electronic states, 2 runs (64 to 69 atoms): 60 to 80 s each on 16 vCPUs (AMD EPYC).", "optB88-vdW single point on a slab, with a search for lower electronic states, 2 runs (64 to 69 atoms): 29 to 61 s each on 16 vCPUs (AMD EPYC, Intel Xeon).", "RPBE single point on a slab, with a search for lower electronic states, 2 runs (64 to 69 atoms): 22 to 30 s each on 16 vCPUs (Intel Xeon).", "rev-vdW-DF2 force constants of an adsorbate by finite differences in the DFT code (69 atoms): 455 s on 16 vCPUs (AMD EPYC)."]}